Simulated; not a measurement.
{"formula": "MgGeF6", "space_group": "R-3", "property": "phonon spectrum", "method": {"name": "harmonic phonons by finite displacements in r²SCAN", "program": "The DFT code for the forces and phonopy 4.13 for the interpolation, with our own scripts for the force constants and sums", "known_error": "In our tests of r²SCAN on insulators without moments, the highest optical frequency at Γ, without any longitudinal shift, was typically 1.3% from the measured one (91 crystals) and the entropy at 298 K 1.2% (62), with nine in ten within about 6 and 4%, but one soft polar mode was 30% too low."}, "notes": ["The force constants are from frozen waves at 4 distinct wavevectors, on a superlattice that is at least 10 Å across.", "The LO–TO splitting is from Born charges and ε∞ found by perturbation theory with r²SCAN.", "The optical frequencies at Γ are without the shift of the longitudinal modes.", "The sums over the modes are given whether or not the crystal survives to each temperature, and leave out anharmonicity and thermal expansion.", "An instability between the calculated wavevectors could be missed, as could a weak one to a uniform strain.", "The Debye temperature is that of a Debye spectrum with the same mean frequency, and can lie far from the usual one, which rests on the sound waves.", "The dispersion's lines are in the reciprocal axes of the conventional cell, and run from Γ up to the wave that doubles the primitive cell. A point with * is interpolated, which is least sure for the lowest branches, and can make a real mode imaginary. At ζ = 0 the longitudinal modes have their shift for that direction.", "Wavevectors q are in the reciprocal axes of the conventional cell.", "The remaining notes are on the crystal's structure and ground state.", "The gap of a halide in r²SCAN is typically 25 to 35% too narrow, by our tests."], "values": {"has_imaginary_modes": false, "highest_frequency_cm-1": 715, "optical_frequencies_at_gamma_cm-1": [119, 119, 179, 210, 210, 231, 277, 277, 280, 331, 344, 344, 403, 403, 405, 497, 497, 618, 621, 621, 673], "highest_longitudinal_frequency_at_gamma_cm-1": 715, "frequencies_at_zone_boundary_cm-1": {"q = (0, 1/2, 1)": [83, 84, 127, 131, 150, 176, 205, 213, 231, 264, 280, 295, 295, 316, 347, 420, 430, 466, 497, 584, 620, 623, 632, 662], "q = (1/2, 0, 1/2)": [103, 116, 122, 127, 134, 160, 213, 241, 263, 273, 292, 313, 325, 348, 352, 370, 384, 412, 523, 529, 603, 605, 686, 692], "q = (0, 0, 3/2)": [118, 118, 118, 118, 155, 159, 234, 234, 260, 281, 281, 298, 344, 344, 364, 369, 369, 405, 526, 526, 603, 603, 687, 702]}, "dispersion_cm-1": {"(ζ, 0, 0)": {"ζ = 0": [0, 0, 0, 119, 119, 179, 210, 213, 231, 277, 280, 330, 331, 344, 344, 403, 405, 441, 497, 497, 618, 621, 673, 711], "ζ = 3/8*": [84, 94, 121, 123, 133, 164, 217, 222, 251, 277, 292, 305, 318, 337, 349, 383, 400, 431, 512, 528, 608, 615, 679, 690], "ζ = 3/4*": [79, 112, 120, 133, 142, 165, 213, 236, 248, 277, 283, 301, 325, 341, 353, 371, 403, 431, 520, 528, 604, 622, 676, 685], "ζ = 9/8*": [84, 98, 124, 130, 133, 169, 223, 227, 247, 280, 283, 308, 329, 340, 348, 384, 400, 418, 511, 531, 608, 614, 680, 697], "ζ = 3/2": [83, 84, 127, 131, 150, 176, 205, 213, 231, 264, 280, 295, 295, 316, 347, 420, 430, 466, 497, 584, 620, 623, 632, 662]}, "(ζ, ζ, 0)": {"ζ = 0": [0, 0, 0, 119, 119, 179, 210, 213, 231, 277, 280, 330, 331, 344, 344, 403, 405, 441, 497, 497, 618, 621, 673, 711], "ζ = 1/6*": [59, 91, 95, 121, 127, 171, 215, 221, 239, 280, 289, 318, 323, 330, 365, 375, 398, 437, 509, 517, 608, 621, 677, 696], "ζ = 1/4*": [85, 114, 120, 131, 136, 158, 215, 225, 238, 289, 290, 312, 315, 331, 350, 368, 406, 438, 522, 525, 603, 623, 676, 681], "ζ = 1/3*": [105, 111, 121, 137, 144, 156, 212, 223, 238, 275, 290, 303, 314, 324, 340, 384, 420, 446, 518, 542, 609, 626, 661, 673], "ζ = 1/2": [83, 84, 127, 131, 150, 176, 205, 213, 231, 264, 280, 295, 295, 316, 347, 420, 430, 466, 497, 584, 620, 623, 632, 662]}, "(0, 0, ζ)": {"ζ = 0": [0, 0, 0, 119, 119, 179, 210, 210, 239, 277, 277, 331, 344, 344, 359, 403, 403, 417, 497, 497, 621, 621, 673, 715], "ζ = 3/8*": [39, 39, 53, 121, 121, 178, 212, 212, 240, 279, 279, 328, 343, 343, 360, 399, 399, 415, 501, 501, 619, 619, 675, 713], "ζ = 3/4*": [73, 73, 100, 125, 125, 174, 219, 219, 245, 283, 283, 320, 340, 340, 361, 388, 388, 411, 511, 511, 613, 613, 679, 710], "ζ = 9/8*": [100, 100, 126, 126, 136, 169, 228, 228, 254, 283, 283, 306, 341, 341, 363, 376, 376, 407, 521, 521, 606, 606, 684, 704], "ζ = 3/2": [118, 118, 118, 118, 155, 159, 234, 234, 260, 281, 281, 298, 344, 344, 364, 369, 369, 405, 526, 526, 603, 603, 687, 702]}}, "density_of_states": {"bin_width_cm-1": 40, "percent_of_modes": [0, 2, 8, 12, 3, 10, 6, 11, 10, 4, 7, 2, 4, 4, 0, 8, 6, 2]}, "mean_frequency_cm-1": 339, "mean_frequency_by_element_cm-1": {"Mg": 338, "Ge": 321, "F": 343}, "debye_temperature_of_the_mean_frequency_K": 651, "widest_gap_cm-1": 31, "branch_groups": [{"branches": 6, "range_cm-1": [0, 179], "kinetic_energy_percent": {"F": 75, "Ge": 20}}, {"branches": 12, "range_cm-1": [205, 466], "kinetic_energy_percent": {"F": 69, "Mg": 22}}, {"branches": 2, "range_cm-1": [497, 584], "kinetic_energy_percent": {"F": 97}}, {"branches": 4, "range_cm-1": [603, 715], "kinetic_energy_percent": {"F": 82, "Ge": 16}}], "zero_point_energy_meV_per_atom": 63.1, "vibrational_free_energy_meV_per_atom": {"50 K": 63, "100 K": 61, "200 K": 52, "298 K": 35, "600 K": -53, "1000 K": -226}, "vibrational_entropy_J_per_K_mol_atoms": {"50 K": 1.1, "100 K": 4.7, "200 K": 12.9, "298 K": 20.0, "600 K": 35.2, "1000 K": 47.4}, "isochoric_heat_capacity_J_per_K_mol_atoms": {"50 K": 2.8, "100 K": 8.1, "200 K": 15.7, "298 K": 19.5, "600 K": 23.3, "1000 K": 24.3}, "isochoric_specific_heat_at_298_K_J_per_g_K": 0.741, "mean_on_site_force_constant_N_per_m": {"Mg": 182, "Ge": 618, "F": 171}, "rms_displacement_along_one_axis_at_298_K_Å": {"Mg": 0.082, "Ge": 0.073, "F": 0.105}, "rms_displacement_along_one_axis_at_0_K_Å": {"Mg": 0.05, "Ge": 0.035, "F": 0.061}, "rms_displacement_by_axis_at_298_K_Å": {"Mg": {"c": 0.08, "perpendicular to c": 0.084}, "Ge": {"c": 0.07, "perpendicular to c": 0.074}, "F": {"c": 0.106, "perpendicular to c": 0.104}}}, "structure": {"cell": {"a": 5.01, "c": 13.119}, "sites": [["Mg", "3a", 0, 0, 0], ["Ge", "3b", 0, 0, 0.5], ["F", "18f", 0.0183, 0.4027, 0.2458]], "relaxed_in": "r²SCAN", "starting_structure": "a calculated one, made by putting other elements into a structure from the Materials Project or the Crystallography Open Database and relaxing it with the learned potential PET-OMat"}, "ground_state": {"method": "r²SCAN", "program": "dft", "energy_above_hull_meV_per_atom": 0, "magnetic_order": "none"}, "notes_on_the_results": {"notes": ["The zone's boundary is listed only where a wave doubles the cell. The softest mode there has 49% of its kinetic energy on F, 40% on Ge and 11% on Mg, and moves the atoms mostly perpendicular to c."]}, "run_times": {"this_property": ["r²SCAN single point, 43 runs: from 8 s (8 atoms, 128 k-points) to 22 s (16 atoms, 64 k-points) on 4 vCPUs (AMD EPYC), summing to 12 min.", "r²SCAN DFPT permittivity and Born charges with their ground state (8 atoms, 98 k-points, further k-points of its own for the field's response): 11 s on 4 vCPUs (AMD EPYC).", "phonopy, phonon spectrum and thermal properties from given force constants (8 atoms): 4 s on 4 vCPUs (AMD EPYC).", "phonopy, phonon density of states from given force constants (8 atoms): 2 s on 4 vCPUs (AMD EPYC).", "phonopy, phonon dispersion from given force constants (8 atoms): 2 s on 4 vCPUs (AMD EPYC).", "Together these used 48 vCPU-minutes."]}}